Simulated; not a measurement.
{"formula": "HfTa5C4", "space_group": "C2/m", "property": "surface energy and work function", "of": {"face": "(1 0 0)", "termination": "Ta2C, with HfTaC2 at 2.23 Å beneath it as cut"}, "method": {"name": "r²SCAN on a slab", "program": "dft", "known_error": "In our r²SCAN tests, work functions were 0.2 eV too low on average and up to 0.7 (37 faces of 16 crystals), and five elements' mean surface energies within 21% of measurement; compounds' are untested."}, "notes": ["The surface stress is rough: in our test on one face of a metal, it went from 0.8 to 1.9 N/m with the mesh and the thickness.", "The cut breaks 40.6 Ta–Ta (3.09 to 3.17 Å) and 10.2 Ta–C (2.21 Å) bonds per nm², for the two new faces together.", "The slab is bare and stoichiometric. A learned potential (PET-OMat) chose its cut and starting positions, from which r²SCAN relaxed it. A reconstruction may have been missed, and no other thickness was tried.", "The values leave out spin–orbit coupling."], "values": {"surface_energy_J_per_m2": 2.49, "work_function_eV": 4.36, "tensile_surface_stress_averaged_over_directions_N_per_m": 2.6, "outer_atoms_move_out_from_slab_middle_A": {"Ta": -0.1, "C": 0.11}}, "structure": {"cell": {"a": 13.739, "b": 3.132, "c": 6.286, "beta": 103.97}, "sites": [["Hf", "2a", 0, 0, 0], ["Ta", "2c", 0, 0, 0.5], ["Ta", "4i", 0.332, 0, 0.672], ["Ta", "4i", 0.3347, 0, 0.1577], ["C", "4i", 0.169, 0, 0.086], ["C", "4i", 0.496, 0, 0.7401]], "relaxed_in": "r²SCAN", "starting_structure": "a calculated one from the Alexandria database", "slab": {"atoms": 20, "thickness_A": 13.3, "surface_cell": {"a": 3.13, "b": 6.29, "gamma": 90.0}}}, "ground_state": {"method": "r²SCAN", "program": "dft", "energy_above_hull_meV_per_atom": 107, "magnetic_order": "none"}, "run_times": {"this_property": ["The learned potential PET-OMat, first guess at the structure, which DFT may not use (10 atoms): 12 s on 4 vCPUs (AMD EPYC).", "The learned potential PET-OMat, screening and relaxations of candidate slabs, 4 runs (at most 112 atoms): from 43 s (1 face) to 4.8 min (17 faces) on 16 vCPUs, summing to 8.2 min.", "r²SCAN relaxation in a fixed cell, 3 runs (cell with vacuum): from 17 s (20 atoms, 72 k-points, 5 steps) to 2.1 min (60 atoms, 30 k-points, 7 steps) on 16 vCPUs, summing to 3.5 min.", "r²SCAN relaxation in a fixed cell (60 atoms, 36 k-points, cell with vacuum, 5 steps): 7 s on one H100 GPU.", "r²SCAN single point, 6 runs: from 44 s (20 atoms, 819 k-points) to 2.0 min (60 atoms, 72 k-points, cell with vacuum) on 16 vCPUs, summing to 7.4 min.", "r²SCAN single point (10 atoms, 1,620 k-points): 2.8 min on 4 vCPUs (Intel Xeon Platinum 8488C).", "r²SCAN single point (20 atoms, 792 k-points): 5 s on one H100 GPU.", "Together these used 5.3 vCPU-hours and 12 s of an H100.", "These runs were for 4 cuts of its faces together."]}}